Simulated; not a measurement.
{"formula": "HfTiAs2", "space_group": "P-3m1", "property": "plasma frequency and Fermi velocity", "method": {"name": "r²SCAN", "program": "The DFT code and BoltzTraP2 26.3.1", "known_error": "In our tests on 28 metals, its plasma frequencies missed the measured ones by 13% in the median and were mostly too high, most of all in the magnets Fe and FeSn, at 1.7 and 2.6 times the measured."}, "notes": ["BoltzTraP2 interpolated the bands from 1176 irreducible k-points. The sums over the Fermi surface are at 300 K, without spin–orbit coupling. The plasma frequency is Drude's, unscreened. All electrons are taken to have one mean free path λ, which isn't calculated. Correlations that make electrons heavier are left out."], "values": {"plasma_frequency_eV": 2.66, "rms_fermi_velocity_1e5_m_per_s": 3.65, "resistivity_times_mean_free_path_1e-16_ohm_m2": 27.3, "lowest_plasma_frequency_eV": 2.01, "highest_plasma_frequency_eV": 2.93, "resistivity_times_mean_free_path_along_best_axis_1e-16_ohm_m2": 23.0, "resistivity_times_mean_free_path_along_worst_axis_1e-16_ohm_m2": 43.9}, "structure": {"cell": {"a": 3.723, "c": 12.367}, "sites": [["Hf", "2d", "1/3", "2/3", 0.1247], ["Ti", "2d", "1/3", "2/3", 0.3897], ["As", "1a", 0, 0, 0], ["As", "1b", 0, 0, 0.5], ["As", "2d", "1/3", "2/3", 0.7386]], "relaxed_in": "r²SCAN", "starting_structure": "a calculated one from the Open Quantum Materials Database"}, "ground_state": {"method": "r²SCAN", "program": "dft", "energy_above_hull_meV_per_atom": 4, "magnetic_order": "none"}, "notes_on_the_results": {"notes": ["The plasma frequency is 2.93 eV in the ab plane and 2.01 along c, with a root mean square of 2.66. On their own k-mesh, these sums have 0.38 states per eV and atom at the Fermi level.", "The resistivity times λ is 23.0 × 10⁻¹⁶ Ω m² in the ab plane and 43.9 along c, with a harmonic mean of 27.3."]}, "run_times": {"this_property": ["r²SCAN single point with band energies (8 atoms, 432 k-points, bands at 69 k-points): 17 s on 4 vCPUs (AMD EPYC).", "r²SCAN single point with band energies, 6 runs (8 atoms, 432 k-points): from 11 s (bands at 184 k-points) to 25 s (bands at 1,176 k-points) on 16 vCPUs, summing to 94 s.", "BoltzTraP2, band interpolation and Boltzmann transport, 4 runs (8 atoms, 7 bands): from 4 s (69 irreducible k-points) to 11 s (1,176 irreducible k-points) on 4 vCPUs (AMD EPYC), summing to 24 s.", "Together these used 28 vCPU-minutes."]}}